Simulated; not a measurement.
{"formula": "NbFe2", "space_group": "Fd-3m", "property": "magnetic moments under pressure", "method": {"name": "r²SCAN, from cells of slightly less and more volume with the shape and atoms relaxed, at 0 K", "program": "dft", "known_error": "In our tests of r²SCAN on three strongly magnetic metals, the net moment's fall with pressure was within 12% of the measured one in two of them, but three times too small in YFe₂, and in 29 crystals whose d ln m/d ln V was 1 or more, another meta-GGA found no magnetic order in half, and typically differed by a factor of two in the rest."}, "notes": ["The remaining notes are on the crystal's structure and ground state.", "r²SCAN puts the magnetic metals Cr, Fe and Co too low in energy beside many of their compounds, so one that has been made can seem unstable, most of all where that element is among its competing phases.", "r²SCAN can give a metal moments that are too large, or that the real one lacks, and can choose the wrong order."], "caution": "The crystal's structure or ground state is in some doubt; see the notes after the results.", "values": {"log_moment_slope_with_log_volume": 1.15, "hydrostatic_bulk_modulus_GPa": 182}, "structure": {"origin_choice": 2, "cell": {"a": 6.895}, "sites": [["Nb", "8a", 0.125, 0.125, 0.125], ["Fe", "16d", 0.5, 0.5, 0.5]], "relaxed_in": "r²SCAN", "starting_structure": "a calculated one from the Materials Project"}, "ground_state": {"method": "r²SCAN", "program": "dft", "energy_above_hull_meV_per_atom": 8, "magnetic_order": "ferromagnetic"}, "notes_on_the_results": {"notes": ["With 2% less and more volume (steps of 0.02 in ln V), and the shape and atoms relaxed, in the same magnetic order, the pressure changes by +3.79 and −3.48 GPa, which is a bulk modulus of 182 GPa.", "The integral of the spin density's size, which is 1.88 μB per atom, changes by −2.33% when squeezed and by +2.29% when stretched, so d ln m/d ln V is 1.15. The net moment changes by −0.074 and +0.071 μB per formula unit.", "The remaining notes are on the crystal's structure and ground state.", "Another structure of this formula, one from the Materials Project in space group P6_3/mmc, lies 5 meV per atom below the crystal."]}, "run_times": {"this_property": ["r²SCAN relaxation in a fixed cell, 3 runs (6 atoms, 10×10×10 k-mesh, spin-polarised, 1 step): 5 to 11 s each on 16 vCPUs, summing to 23 s."]}}